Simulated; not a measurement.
{"formula": "Sc2Rh", "space_group": "Fd-3m", "property": "Bader charges", "method": {"name": "r²SCAN, with Bader's analysis of the density", "program": "our DFT code", "known_error": "In our tests on over 100 crystals, our DFT code's and VASP's mean charges of an element differed by 0.01 e in the median, and by about 0.3 e at most, in perchlorates, where our DFT code's match a calculation with all the electrons."}, "notes": ["Sites are numbered by element in the order of the structure's list, and are given only where an element's atoms differ by 0.05 e or more.", "A Bader charge is not an oxidation state: in a salt it's usually smaller, and in an alloy it also counts how the atoms share the space.", "Our own script averages the atoms' charges, and gives any maximum of the density on a bond between two like atoms of a non-metal or metalloid to those atoms.", "Electrons between the atoms, as in an electride, count as an atom's unless the density has a maximum there."], "structure": {"origin_choice": 2, "cell": {"a": 12.278}, "sites": [["Sc", "16c", 0, 0, 0], ["Sc", "48f", 0.4389, 0.125, 0.125], ["Rh", "32e", 0.2153, 0.2153, 0.2153]], "relaxed_in": "r²SCAN", "starting_structure": "a calculated one from the Alexandria database"}, "values": {"mean_charges_e": {"Sc": 1.29, "Rh": -2.32}, "charges_of_unlike_sites_e": {"Sc1": 1.42, "Sc2": 1.25}, "mean_basin_volumes_Å3": {"Sc": 13.2, "Rh": 29.3}, "electrons_outside_the_atoms_per_formula_unit": 0.26}, "ground_state": {"method": "r²SCAN", "program": "our DFT code", "energy_above_hull_meV_per_atom": 28, "magnetic_order": "none"}, "notes_on_the_results": {"notes": ["The density has maxima away from the nuclei, whose 0.26 electrons per formula unit belong to no atom.", "The basins leave out 4% of the cell, where the density is under 0.001 electrons per bohr³ or belongs to no atom."]}, "run_times": {"this_property": ["Our DFT code, r²SCAN single point with Bader charges (24 atoms, 6×6×6 k-mesh): 59 s on 4 vCPUs (Intel Xeon)."]}}